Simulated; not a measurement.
{"formula": "YRhGa2", "space_group": "Cmcm", "property": "relaxed structure and formation energy", "method": {"name": "r²SCAN", "program": "dft", "known_error": "On alloys and other crystals with few anions or none in our tests, it missed measured formation enthalpies by 0.05 eV per atom and volumes by 1.5% on average. Its competing phases and elements may have used any of our builds. Put on one zero, their energies agreed within 0.13 meV per atom in nine of ten, but about one magnetic run in fifty ended in another state."}, "notes": ["A learned potential took the relaxation's first steps, and DFT finished it. No distortion of lower symmetry was looked for, except any that an order of spins or orbitals brings, so the crystal may be unstable against one.", "The hull is built from a list of measured and predicted phases of these elements, in the same method. Most of those were relaxed by a learned potential and then loosely by DFT, which in a few left the potential's cell as it was.", "In our tests the cohesive energies of 22 transition metals missed by 0.4 eV per atom on average, and a compound carries its elements' errors in proportion.", "The states at the Fermi level are averaged over about 0.1 eV.", "The formation energy is relative to hcp Y (ferromagnetic in r²SCAN, unlike the real metal; the moments lower that metal by about 40 meV per Y atom), fcc Rh and α-Ga.", "Our list of phases has no other structure of this formula, so none was compared."], "structure": {"cell": {"a": 4.31, "b": 10.047, "c": 6.677}, "sites": [["Y", "4c", 0, 0.0803, 0.25], ["Rh", "4c", 0, 0.7967, 0.25], ["Ga", "8f", 0, 0.3636, 0.0558]], "relaxed_in": "r²SCAN", "before_relaxation": {"source": "a calculated one from the Alexandria database", "space_group": "Cmcm", "cell": {"a": 4.344, "b": 10.078, "c": 6.737}, "sites": [["Y", "4c", 0, 0.0808, 0.25], ["Rh", "4c", 0, 0.7966, 0.25], ["Ga", "8f", 0, 0.365, 0.0549]]}}, "values": {"formation_energy_eV_per_atom": -0.851, "energy_above_hull_meV_per_atom": 22, "cohesive_energy_eV_per_atom": 4.66, "band_gap_eV": 0.0, "states_at_fermi_level_per_eV_per_atom": 0.64, "unenhanced_sommerfeld_coefficient_mJ_per_K2_per_mol_of_atoms": 1.51, "density_g_per_cm3": 7.61, "volume_Å3_per_atom": 18.07, "magnetic_order": "none", "dimensions_of_bonding": 3, "is_polar": false, "nearest_neighbours_Å": {"Ga–Ga": 2.59, "Rh–Ga": 2.6, "Y–Rh": 2.85}, "neighbours": {"Y": "3 Rh (1 at 2.85 and 2 at 3.06 Å) and 10 Ga (4 at 3.02, 2 at 3.13 and 4 at 3.33 Å)", "Rh": "6 Ga at 2.60 Å and 3 Y (1 at 2.85 and 2 at 3.06 Å)", "Ga": "2 Ga at 2.59 and 2.84 Å, 3 Rh at 2.60 Å and 5 Y (2 at 3.02, 1 at 3.13 and 2 at 3.33 Å) [2 more Ga at 3.23 Å]"}, "shortest_distances_of_other_pairs_Å": {"Y–Y": 3.71}, "lowest_mixture_of_other_formulas": [{"formula": "Y2Rh3Ga5", "space_group": "Ibam", "share_of_atoms": 0.625, "formation_energy_eV_per_atom": -0.876, "structure_is_from": "OQMD"}, {"formula": "Y3RhGa5", "space_group": "P-62m", "share_of_atoms": 0.281, "formation_energy_eV_per_atom": -0.841, "structure_is_by_analogy": true}, {"formula": "YRhGa", "space_group": "Pnma", "share_of_atoms": 0.094, "formation_energy_eV_per_atom": -0.943, "structure_is_from": "the Materials Project"}], "energy_above_that_mixture_meV_per_atom": 22}, "notes_on_the_results": {"notes": ["The relaxed crystal is itself among the listed phases, one from OQMD.", "No lower state came from starting with parallel or opposed spins."]}, "run_times": {"relaxation_and_ground_state": ["The learned potential PET-MAD, first guess at the structure, which DFT may not use (8 atoms): 10 s on 4 vCPUs (AMD EPYC).", "r²SCAN single point, 8 runs (8 atoms): from 8 s (240 k-points, light settings) to 25 s (240 k-points, spin-polarised, light settings) on 4 vCPUs (AMD EPYC), summing to 2.0 min.", "r²SCAN single point, 4 runs (16 atoms, spin-polarised, light settings): from 11 s (120 k-points) to 22 s (160 k-points) on 16 vCPUs (AMD EPYC), summing to 64 s.", "r²SCAN relaxation, 2 runs (8 atoms, 6 steps): 9 s (300 k-points) and 16 s (600 k-points) on 16 vCPUs (AMD EPYC).", "r²SCAN single point with band energies (8 atoms, 288 k-points, bands at 262 k-points): 9 s on 16 vCPUs (AMD EPYC).", "Together these used 35 vCPU-minutes."]}}